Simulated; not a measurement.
{"formula": "Nb2Cr4Si5", "space_group": "Ibam", "property": "magnetic ground state among collinear orders", "method": {"name": "r²SCAN", "program": "dft", "known_error": "On metals of V to Ni other than oxides and halides in our tests, it told rightly whether a magnet has a net moment or is an antiferromagnet in 82 of 96, made strong magnets' net moments 14% too large on average, and gave moments to 13 of 22 that have no magnetic order. Its competing phases and elements may have used one too. Put on one zero, their energies agreed within 0.13 meV per atom in nine of ten, but about one magnetic run in fifty ended in another state."}, "notes": ["The moments are spins alone, and a site's is that within a sphere whose radius is about 0.4 of its atom's shortest bond.", "A label such as Cr1 counts that element's sites, in the structure's order.", "r²SCAN can give a metal moments that are too large, or that the real one lacks, and can choose the wrong order."], "caution": "Some of these results are doubtful; see the notes after them.", "structure": {"cell": {"a": 7.502, "b": 15.818, "c": 4.86}, "sites": [["Nb", "8j", 0.1211, 0.1423, 0], ["Cr", "8g", 0, 0.3085, 0.25], ["Cr", "8j", 0.2445, 0.4388, 0], ["Si", "4a", 0, 0, 0.25], ["Si", "8j", 0.0786, 0.564, 0], ["Si", "8j", 0.2065, 0.7876, 0]], "relaxed_in": "r²SCAN", "starting_structure": "a calculated one from the Materials Project"}, "values": {"magnetic_order": "antiferromagnetic", "kind_of_order_is_decided_in_this_method": true, "net_moment_μB_per_formula_unit": 0.0, "site_moments_μB": {"Nb": [0.09, -0.09, 0.02, -0.02], "Cr1": [1.63, -1.63, 1.51, -1.51], "Cr2": [1.73, -1.73, 0.92, -0.92]}, "list_of_orders": [{"order": "parallel spins (0.9 to 1.3 μB on Cr)", "energy_meV_per_magnetic_atom": 0}, {"order": "spins opposed in none of the Cr1–Cr1 pairs at 2.42 Å, all of the Cr2–Cr2 pairs at 3.09 Å, all at 4.10 Å, none of the Cr1–Cr1 pairs at 4.18 Å and all at 6.02 Å", "energy_meV_per_magnetic_atom": 3.5}, {"order": "the ground state's order (spins opposed in all of the Cr1–Cr1 pairs at 2.42 Å, none of the Cr2–Cr2 pairs at 3.09 Å, all at 4.10 Å, all of the Cr1–Cr1 pairs at 4.18 Å and none at 6.02 Å)", "energy_meV_per_magnetic_atom": 6.3}]}, "ground_state": {"method": "r²SCAN", "program": "dft", "energy_above_hull_meV_per_atom": 0}, "notes_on_the_results": {"notes": ["By their coarse meshes of k-points, the list's energies can be several meV off.", "One compound that might be among its lowest competing phases, Nb₃Cr₈Si₈ (from the Materials Project, space group Pnma, with 76 atoms in its primitive cell), went uncalculated, so the energy above the hull may be too low.", "Spins are opposed in all of the Cr1–Cr1 pairs at 2.43 Å and in half of the Cr1–Cr2 pairs at 3.01 Å.", "This is the lowest state found from 50 collinear starts. The list's distances and energies, per Cr, are from rougher runs with fewer k-points, on the structure relaxed from parallel spins. With the two compared states relaxed and with the full k-points, this state lies 4.0 meV per Cr below parallel spins. The list leaves out further states, from +7.6 up.", "In its magnetic order, a distortion strains the crystal by up to 0.2% and shifts atoms by up to 0.04 Å, which is averaged out in the structure that is given."]}}